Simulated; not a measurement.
{"formula": "Sc3MgO", "space_group": "Pm", "property": "magnetic moments under pressure", "method": {"name": "r²SCAN, from cells of slightly less and more volume with the shape and atoms relaxed, at 0 K", "program": "dft", "known_error": "In our tests of r²SCAN on three strongly magnetic metals, the net moment's fall with pressure was within 12% of the measured one in two of them, but three times too small in YFe₂, and in 29 crystals whose d ln m/d ln V was 1 or more, another meta-GGA found no magnetic order in half, and typically differed by a factor of two in the rest."}, "caution": "The crystal's structure or ground state is in some doubt; see the notes after the results.", "structure": {"cell": {"a": 5.253, "b": 6.526, "c": 5.814, "beta": 90.15}, "sites": [["Sc", "1a", 0, 0, 0], ["Sc", "1a", 0.4954, 0, 0.3687], ["Sc", "2c", 0.0114, 0.2448, 0.5312], ["Sc", "2c", 0.5194, 0.2423, 0.8392], ["Mg", "1b", 0.0131, 0.5, 0.0134], ["Mg", "1b", 0.5207, 0.5, 0.3593], ["O", "1a", 0.1074, 0, 0.3263], ["O", "1a", 0.7593, 0, 0.6783]], "relaxed_in": "r²SCAN", "starting_structure": "a calculated one from the Alexandria database"}, "values": {"log_moment_slope_with_log_volume": 4.26, "hydrostatic_bulk_modulus_GPa": 62.2}, "ground_state": {"method": "r²SCAN", "program": "dft", "energy_above_hull_meV_per_atom": 80, "magnetic_order": "ferromagnetic", "kind_of_order_is_decided_in_this_method": false}, "notes_on_the_results": {"notes": ["With 2% less and more volume (steps of 0.02 in ln V), and the shape and atoms relaxed, in the same magnetic order, the pressure changes by +1.29 and −1.19 GPa, which is a bulk modulus of 62.2 GPa. Each 1% of volume changes a by 0.35%, b by 0.40% and c by 0.25%, and the angles too.", "The integral of the spin density's size, which is 0.08 μB per atom, changes by −8.59% when squeezed and by +8.45% when stretched, so d ln m/d ln V is 4.26. The net moment changes by −0.026 and +0.030 μB per formula unit.", "The remaining notes are on the crystal's structure and ground state.", "The crystal lies 80 meV per atom above another structure of this formula, one from OQMD in space group Pm-3m.", "The magnetic order is undecided, since the lowest states are too close to rank with confidence. DFT often gives a metal weak moments that the real one lacks, so this one's may not be real."]}, "run_times": {"this_property": ["r²SCAN relaxation in a fixed cell, 7 runs (10 atoms, 448 k-points, spin-polarised): from 75 s (3 steps) to 9.2 min (5 steps) on 16 vCPUs, summing to 29 min."]}}